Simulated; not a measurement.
{"formula": "Bi2O2(TeO3)", "space_group": "Aem2", "property": "dielectric response", "method": {"name": "r²SCAN perturbation theory for the field, and r²SCAN+rVV10 finite displacements for the vibrations, at 0 K", "program": "dft", "known_error": "In our tests of r²SCAN on salts of Pb or Bi, without spin–orbit coupling, the static permittivity was typically 17% from the measured one and up to 68% (12 crystals), and no electronic permittivity under 10 was compared with a measurement."}, "notes": ["r²SCAN can greatly overstate the polar distortion of a salt of Pb or Bi, and the frequencies and the static permittivity may then be well off.", "The indices and the reflectance, at normal incidence, hold well below the gap and above the vibrations, and the polarisability is by Clausius and Mossotti's relation. A single permittivity is a mean over directions, and the single index and the reflectance follow from the mean electronic permittivity. The principal indices are listed lowest first, and the birefringence is their spread.", "Tensors have x along a and y in the plane of a and b, and a Born tensor is that of the atom at its site's listed position, with a row for each direction of the field. An element's sites are numbered in the structure's order.", "The listed frequencies are harmonic, at Γ and transverse, with each degenerate set given once. Stability away from Γ wasn't calculated.", "The static permittivity is for a cell that keeps its shape, so it leaves out any part from a piezoelectric strain.", "The remaining notes are on the crystal's structure and ground state.", "Without spin–orbit coupling, a wide gap in r²SCAN+rVV10 of an oxide of Bi is typically within about 10% of the measured edge of absorption."], "structure": {"cell": {"a": 11.541, "b": 16.442, "c": 5.497}, "sites": [["Bi", "4c", 0.1208, 0.25, 0], ["Bi", "4c", 0.3763, 0.25, 0.4821], ["Bi", "8d", 0.1088, 0.085, 0.4682], ["Te", "8d", 0.3685, 0.0797, 0.9602], ["O", "4a", 0, 0, 0.2671], ["O", "4c", 0.2095, 0.25, 0.3492], ["O", "8d", 0.0186, 0.1606, 0.1884], ["O", "8d", 0.2349, 0.0454, 0.1214], ["O", "8d", 0.2965, 0.1593, 0.7682], ["O", "8d", 0.4336, 0.1449, 0.2061]], "relaxed_in": "r²SCAN+rVV10", "starting_structure": "a measured one from the Crystallography Open Database"}, "values": {"static_permittivity": 31.3, "electronic_permittivity": 5.16, "ionic_permittivity": 26.2, "refractive_index": 2.27, "principal_refractive_indices": [2.24, 2.266, 2.305], "birefringence": 0.065, "reflectance_below_the_gap": 0.151, "electronic_polarisability_Å3_per_formula_unit": 18.1, "static_permittivity_tensor": [[17.0, 0, 0], [0, 50.6, 0], [0, 0, 26.4]], "electronic_permittivity_tensor": [[5.02, 0, 0], [0, 5.14, 0], [0, 0, 5.31]], "born_charges_e": [{"site": "Bi1", "mean": 4.11, "tensor": [[4.02, 0, 0.21], [0, 4.11, 0], [0.17, 0, 4.2]]}, {"site": "Bi2", "mean": 4.66, "tensor": [[4.13, 0, 0.11], [0, 4.75, 0], [-0.73, 0, 5.1]]}, {"site": "Bi3", "mean": 4.51, "tensor": [[4.13, -0.45, -0.46], [-0.24, 4.69, -0.12], [-0.39, 0.29, 4.73]]}, {"site": "Te", "mean": 3.44, "tensor": [[3.75, 1.13, 0.22], [1.05, 3.09, -0.58], [0.5, -0.87, 3.49]]}, {"site": "O1", "mean": -2.7, "tensor": [[-2.12, -0.58, 0], [-0.72, -3.1, 0], [0, 0, -2.87]]}, {"site": "O2", "mean": -2.5, "tensor": [[-3.23, 0, -1.58], [0, -1.77, 0], [-1.22, 0, -2.5]]}, {"site": "O3", "mean": -2.7, "tensor": [[-2.42, -0.67, -0.16], [-0.65, -2.95, 0.76], [-0.56, -0.03, -2.74]]}, {"site": "O4", "mean": -2.34, "tensor": [[-2.88, -0.36, 1.13], [-0.98, -1.97, 0.45], [0.82, 0.04, -2.19]]}, {"site": "O5", "mean": -2.34, "tensor": [[-1.8, 0.29, -0.11], [0.25, -2.51, 0.93], [-0.25, 1.68, -2.69]]}, {"site": "O6", "mean": -2.36, "tensor": [[-2.17, -0.57, -0.72], [-0.16, -2.35, -1.08], [-0.38, -1.06, -2.57]]}], "infrared_active_frequencies_cm-1": [31, 49, 55, 57, 59, 63, 63, 71, 76, 77, 81, 83, 84, 89, 101, 103, 108, 112, 114, 115, 119, 123, 133, 133, 139, 140, 144, 152, 155, 160, 166, 180, 196, 206, 211, 228, 235, 248, 251, 267, 276, 277, 291, 292, 296, 313, 323, 342, 349, 350, 357, 369, 394, 397, 434, 467, 518, 521, 567, 586, 623, 628, 643, 646, 656, 665, 701, 737, 739, 754, 766], "permittivity_that_each_adds": [9.82, 0.13, 0.66, 0.39, 0.02, 0.42, 0.99, 0.64, 0.0, 0.01, 0.39, 0.42, 0.29, 1.3, 0.76, 0.05, 0.39, 1.04, 0.2, 0.12, 0.02, 0.4, 0.0, 0.01, 0.17, 0.36, 0.13, 0.22, 0.03, 0.28, 0.36, 1.01, 0.23, 0.04, 0.05, 0.35, 0.29, 0.45, 0.04, 0.0, 0.13, 0.11, 0.83, 0.0, 0.05, 0.25, 0.08, 0.01, 0.11, 0.07, 0.13, 0.12, 0.14, 0.0, 0.39, 0.1, 0.01, 0.44, 0.0, 0.0, 0.1, 0.02, 0.02, 0.15, 0.25, 0.08, 0.09, 0.0, 0.0, 0.01, 0.0], "other_optical_frequencies_cm-1": [51, 62, 68, 74, 87, 96, 113, 127, 146, 161, 184, 211, 240, 276, 318, 352, 430, 498, 519, 649, 670, 740], "highest_polar_longitudinal_frequency_cm-1": 767}, "measured": ["Measured on Bi2TeO5 (Aem2): highest zone-centre phonon 762 cm⁻¹ (nanostructure, 20 nm, Raman).", "Measured: refractive index 2.35 (smirnite, at 589 nm, least principal value).", "Measured: refractive index 2.36 (smirnite, at 589 nm, middle principal value).", "Measured: static permittivity 36 (single crystal, along c, 295 K, AC dielectric measurement).", "Measured: static permittivity 62 (single crystal, along a, 295 K, AC dielectric measurement)."], "ground_state": {"method": "r²SCAN+rVV10", "program": "dft", "energy_above_hull_meV_per_atom": 0, "magnetic_order": "none"}, "notes_on_the_results": {"notes": ["Light that passes straight through the layers has indices of 2.266 and 2.305, which differ by 0.039.", "Of the 26.2 that the ions add to the mean permittivity, 9.82 comes from the vibration at 31 cm⁻¹ (kinetic energy 70% Bi, 19% O and 11% Te). The polar vibrations' mean frequency, weighted by what each adds and taken over inverse squares, is 47 cm⁻¹.", "The lowest optical vibration's kinetic energy is 70% Bi, 19% O and 11% Te, and the highest one's 93% O."]}, "run_times": {"this_property": ["r²SCAN+rVV10 finite-difference Γ-point phonons with their ground state (32 atoms, 45 k-points): 28 min on 16 vCPUs (AMD EPYC).", "r²SCAN DFPT permittivity and Born charges with their ground state (32 atoms, 45 k-points, 96-point k-mesh for the field's response in a reduced basis): 6.2 min on 16 vCPUs (AMD EPYC).", "Together these used 9.2 vCPU-hours."]}}